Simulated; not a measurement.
{"formula": "Tl3PbBr5", "space_group": "P4_1", "property": "band gap under pressure", "method": {"name": "r²SCAN+rVV10, from cells of slightly less and more volume with the shape and atoms relaxed, at 0 K", "program": "dft", "known_error": "In our tests of r²SCAN on nine mostly stiff crystals without moments, the gap's dE/d ln V was on average 1.0 eV from the measured one and its dE/dP 7 meV per GPa, though a soft crystal's error per GPa can be many times that."}, "notes": ["The slopes leave out spin–orbit coupling, which can change them.", "The remaining notes are on the crystal's structure and ground state.", "A real form can lie above another if it is made at high pressure or temperature. DFT can also misrank two forms, as r²SCAN puts rutile above anatase, and hcp Co above bcc.", "Without spin–orbit coupling, the gap in r²SCAN+rVV10 of a halide of Tl or Pb is typically about 10% too narrow.", "With spin–orbit coupling a gap in r²SCAN+rVV10 is usually too narrow, so it needn't be nearer the real one than the gap without."], "caution": "Some of these results are doubtful; see the notes after them.", "structure": {"cell": {"a": 8.702, "c": 15.297}, "sites": [["Tl", "4a", -0.0037, 0.1846, 0], ["Tl", "4a", 0.1216, 0.3127, 0.5833], ["Tl", "4a", 0.1805, 0.3611, 0.2652], ["Pb", "4a", 0.3025, 0.4941, 0.8457], ["Br", "4a", 0.011, 0.3336, 0.7996], ["Br", "4a", 0.0238, 0.8225, 0.9032], ["Br", "4a", 0.1738, 0.6519, 0.6725], ["Br", "4a", 0.1917, 0.4906, 0.0521], ["Br", "4a", 0.3607, 0.5139, 0.4547]], "relaxed_in": "r²SCAN+rVV10", "starting_structure": "a calculated one from the Materials Project"}, "values": {"gap_slope_with_pressure_meV_per_GPa": -114, "gap_slope_with_log_volume_eV": 2.64, "least_direct_gap_slope_with_log_volume_eV": 2.53, "hydrostatic_bulk_modulus_GPa": 23.1}, "ground_state": {"method": "r²SCAN+rVV10", "program": "dft", "energy_above_hull_meV_per_atom": 7, "band_gap_eV": 3.09, "band_gap_with_spin_orbit_eV": 2.49, "magnetic_order": "none"}, "notes_on_the_results": {"notes": ["With 2% less and more volume (steps of 0.02 in ln V), and the shape and atoms relaxed, the pressure changes by +0.49 and −0.43 GPa, which is a bulk modulus of 23.1 GPa. Each 1% of volume changes a by 0.34% and c by 0.32%.", "The r²SCAN+rVV10 gap changes by −53 meV when squeezed and by +53 meV when stretched, so dE/d ln V is 2.64 eV and dE/dP is −114.2 meV per GPa.", "The least direct gap changes by −50 meV when squeezed and by +51 meV when stretched, so its dE/d ln V is 2.53 eV and its dE/dP is −109.5 meV per GPa.", "Its elastic constants didn't settle whether the structure is mechanically stable, and these results are for it with its symmetry kept.", "The remaining notes are on the crystal's structure and ground state.", "The crystal lies 7 meV per atom above another structure of this formula, a measured one (COD 1527625) in space group P2_12_12_1.", "The ground state's band edges weren't searched for again with spin–orbit coupling, so its gap with that may be too wide."]}, "run_times": {"this_property": ["r²SCAN+rVV10 relaxation in a fixed cell, 5 runs (36 atoms, 36 k-points): from 12 s (1 step) to 95 s (6 steps) on 16 vCPUs, summing to 4.4 min.", "r²SCAN+rVV10 single point with band energies, 3 runs (36 atoms, 8 k-points, bands at 26 k-points): 61 s to 3.5 min each on 16 vCPUs (Intel Xeon), summing to 5.6 min.", "Together these used 2.7 vCPU-hours."]}}